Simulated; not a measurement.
{"formula": "Y6BiO12", "space_group": "R-3", "property": "altermagnetism and spin splitting", "method": {"name": "r²SCAN", "program": "dft", "known_error": "Its classing of a given order agreed with a second analysis for all 137 antiferromagnets in our tests, so it is as sure as the calculated order and structure."}, "notes": ["These values belong to the calculated collinear order, which may well not be the real one, and another order would have others.", "The values leave out spin–orbit coupling.", "The remaining notes are on the crystal's structure and ground state.", "The ground state's band edges weren't searched for again with spin–orbit coupling, so its gap with that may be too wide. The ground state's two gaps alone don't show whether spin–orbit coupling has inverted the bands.", "Where the moments lie on non-metals, the gap in r²SCAN can be far narrower than a hybrid functional's.", "r²SCAN can choose the wrong magnetic order, or give one to a crystal that really has none."], "caution": "The crystal's structure or ground state is in some doubt; see the notes after the results.", "values": {"is_altermagnet": false, "largest_spin_moment_within_a_sphere_μB": 0.4}, "structure": {"cell": {"a": 9.915, "c": 9.333}, "sites": [["Y", "18f", 0.0485, 0.258, 0.6488], ["Bi", "3a", 0, 0, 0], ["O", "18f", 0.0388, 0.2239, 0.3986], ["O", "18f", 0.0425, 0.2023, 0.889]], "relaxed_in": "r²SCAN", "starting_structure": "a calculated one from the Alexandria database"}, "ground_state": {"method": "r²SCAN", "program": "dft", "energy_above_hull_meV_per_atom": 15, "magnetic_order": "antiferromagnetic"}, "notes_on_the_results": {"notes": ["In the calculated order, spins are parallel out to 4.52 Å, and opposed in all of the O1–O1 pairs at 5.66 Å and in none at 6.19 Å. An element's sites are numbered as they come in the structure. The real crystal's pattern can be another.", "It isn't an altermagnet, since a translation takes one spin's atoms to the other's, which makes the two spins' bands the same at every k-point. None of the orders that were searched is one.", "The remaining notes are on the crystal's structure and ground state.", "In its magnetic order, a distortion strains the crystal by up to 2.1% and shifts atoms by up to 0.08 Å, which is averaged out in the structure that is given."]}}